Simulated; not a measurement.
{"formula": "Sc(NH3)Br3", "space_group": "P-1", "property": "Seebeck coefficient against doping and temperature", "of": {"carriers": "electrons"}, "method": {"name": "Boltzmann equation at a constant relaxation time, on HSE06's bands with spin–orbit coupling, as our own script fitted them to its levels and r²SCAN's", "program": "The DFT code and BoltzTraP2 26.3.1", "known_error": "In our only tests with gaps over 1 eV in r²SCAN, on three oxides and TiCoSb, whose gaps reach 2.2 eV, it fell short of all 14 measured coefficients, typically by a third. Our checks add no k-points between the lines that a note describes, so a value can occasionally be off by several times what they show, above all where many bands cross near an edge, as in a supercell."}, "notes": ["Each mass is that of one parabolic band with as many electrons and the same conductivity or Seebeck coefficient.", "The values without an axis are for grains of all orientations side by side. In so low a symmetry the axes are the conductivity's principal ones, which are found anew at each doping and temperature.", "While one sign of carrier conducts, the coefficient depends on how the relaxation time changes with energy, and not on its length. The second set of values has scattering in proportion to the density of states, which in doped crystals missed measurements by more, nearly always falling short, and sometimes had the wrong sign.", "The highest power factor is sought among the dopings of 10¹⁷ to 10²¹ per cm³ that give the coefficient the carriers' own sign, and leave the Fermi level within 0.5 eV of the gap.", "Doping only moves the Fermi level in the static crystal's bands, which is crude at 10²¹ per cm³. Phonon drag and polarons are left out, and whether the crystal can be so doped or so heated isn't calculated.", "The remaining notes are on the crystal's structure and ground state.", "The gap in r²SCAN+rVV10 is typically 20 to 30% too narrow, by our tests."], "structure": {"cell": {"a": 7.326, "b": 9.465, "c": 9.513, "alpha": 73.16, "beta": 77.44, "gamma": 79.06}, "sites": [["Sc", "2i", 0.0772, 0.1958, 0.4417], ["Sc", "2i", 0.4002, 0.3083, 0.0535], ["N", "2i", 0.2627, 0.2912, 0.5396], ["N", "2i", 0.3142, 0.794, 0.0412], ["H", "2i", 0.2057, 0.7702, 0.0044], ["H", "2i", 0.2331, 0.2671, 0.6535], ["H", "2i", 0.2498, 0.405, 0.5028], ["H", "2i", 0.2863, 0.7586, 0.1551], ["H", "2i", 0.3012, 0.9078, 0.0158], ["H", "2i", 0.4026, 0.254, 0.5135], ["Br", "2i", 0.0853, 0.4276, 0.2049], ["Br", "2i", 0.0973, 0.9586, 0.6728], ["Br", "2i", 0.2295, 0.6797, 0.4334], ["Br", "2i", 0.2245, 0.1845, 0.928], ["Br", "2i", 0.4051, 0.0799, 0.2937], ["Br", "2i", 0.4108, 0.5487, 0.8262]], "relaxed_in": "r²SCAN+rVV10", "starting_structure": "a measured one from the Crystallography Open Database"}, "values": {"net_doping_per_cm3": [1e+18, 1e+19, 1e+20, 1e+21], "seebeck_coefficient_microvolt_per_K": {"300 K": [-688, -489, -293, -104], "600 K": [-750, -552, -353, -156], "900 K": [-788, -589, -391, -193]}, "seebeck_coefficient_with_scattering_by_density_of_states_microvolt_per_K": {"300 K": [-632, -434, -238, -55], "600 K": [-714, -516, -318, -124], "900 K": [-764, -565, -367, -173]}, "seebeck_coefficient_by_axis_microvolt_per_K": {"best conducting": {"300 K": [-699, -500, -304, -115], "600 K": [-759, -560, -362, -164], "900 K": [-792, -593, -395, -196]}, "second": {"300 K": [-662, -464, -267, -89], "600 K": [-740, -542, -344, -146], "900 K": [-796, -597, -399, -207]}, "third": {"300 K": [-678, -479, -281, -74], "600 K": [-724, -525, -327, -126], "900 K": [-757, -559, -360, -159]}}, "conductivity_over_relaxation_time_1e18_per_ohm_m_s": {"300 K": [0.0064, 0.064, 0.62, 4.7], "600 K": [0.0034, 0.034, 0.33, 2.7], "900 K": [0.0022, 0.022, 0.22, 1.9]}, "conductivity_over_relaxation_time_by_axis_1e18_per_ohm_m_s": {"best conducting": {"300 K": [0.012, 0.12, 1.2, 9.4], "600 K": [0.0068, 0.068, 0.67, 5.7], "900 K": [0.0046, 0.046, 0.46, 4.1]}, "second": {"300 K": [0.0038, 0.038, 0.36, 2.5], "600 K": [0.0017, 0.017, 0.17, 1.3], "900 K": [0.0011, 0.011, 0.11, 0.96]}, "third": {"300 K": [0.0036, 0.036, 0.34, 2.2], "600 K": [0.0016, 0.016, 0.15, 1.2], "900 K": [0.00092, 0.0092, 0.09, 0.74]}}, "fermi_level_above_the_conduction_band_bottom_eV": {"300 K": [-0.15, -0.09, -0.03, 0.04], "600 K": [-0.37, -0.25, -0.13, 0.0], "900 K": [-0.6, -0.42, -0.24, -0.05]}, "conductivity_mass_in_electron_masses": {"300 K": [4.4, 4.4, 4.5, 6.0], "600 K": [8.3, 8.3, 8.5, 10], "900 K": [13, 13, 13, 15]}, "seebeck_mass_in_electron_masses": {"300 K": [4.5, 4.5, 4.5, 3.8], "600 K": [3.7, 3.6, 3.6, 3.2], "900 K": [3.3, 3.3, 3.2, 3.0]}, "highest_power_factor_over_relaxation_time_1e10_W_per_m_K2_s": {"300 K": 7.1, "600 K": 7.1, "900 K": 7.2}, "doping_at_that_power_factor_per_cm3": {"300 K": 4e+20, "600 K": 6e+20, "900 K": 1e+21}, "seebeck_coefficient_at_that_power_factor_microvolt_per_K": {"300 K": -184, "600 K": -198, "900 K": -197}, "gap_of_these_bands_eV": 4.2}, "ground_state": {"method": "r²SCAN+rVV10", "program": "dft", "energy_above_hull_meV_per_atom": 0, "magnetic_order": "none"}, "notes_on_the_results": {"notes": ["The bands are r²SCAN's, corrected by a fit to HSE06's own levels at 36 k-points. Near the edges the fit misses a point that is left out of it by about 2 meV, on average.", "The bands have a gap of 4.20 eV, against a gap of 3.27 eV in r²SCAN with spin–orbit coupling.", "Within 0.3 eV of their bottom, the conduction bands have minima at a point near k = (−0.12, 0.12, 0.12) (2 valleys) and at the zone-boundary point k = (0.5, 0.5, 0.5) (one valley, 0.21 eV higher). Here k is in the reciprocal axes of the conventional cell. Valleys with a barrier of under 15 meV between them count as one. Where two bands cross, the interpolation can make the crossing look like a valley.", "The sums count the calculated bands' states within 1.2 eV of the band edges, with BoltzTraP2's limit on the Fermi function's argument (fd._FD_XMAX) set to 60. For the second set, our script finds the mean squared velocity at each energy in bins of 0.005 meV, on up to eight randomly shifted k-meshes.", "BoltzTraP2 interpolated the bands from 900 k-points that symmetry leaves distinct, and misses further points near the edges by about 1 meV. The crystal's lattice planes lie up to 9.0 Å apart, so each k-point near a band edge was put on a line of 16 across the zone, at right angles to those planes. As a check, the sums were repeated with lines of half as many, and with a Fourier series that is smoother from one line to the next, each time with other random shifts. That changes the given tables of Seebeck coefficients and conductivities by 2% or less, with a coefficient's size taken as at least 86 μV/K and at most 500."]}, "run_times": {"this_property": ["r²SCAN single point, 2 runs (32 atoms): 6 s (18 k-points) and 16 s (64 k-points) on 16 vCPUs (AMD EPYC).", "r²SCAN single point with band energies, 3 runs (32 atoms, 18 k-points): from 9 s (bands at 22 k-points) to 18 s (bands at 77 k-points) on 16 vCPUs (AMD EPYC), summing to 39 s.", "r²SCAN+SOC single point with band energies, 7 runs (32 atoms, 18 k-points): from 10 s (bands at 6 k-points) to 1.9 min (bands at 52 k-points) on 16 vCPUs, summing to 4.9 min.", "Gaussian-process model of a hybrid's correction to the bands, 3 runs: 1 to 3 s each on 4 vCPUs (AMD EPYC), summing to 6 s.", "HSE06+SOC single point with band energies, 3 runs (32 atoms, 8 k-points, light settings): from 2.3 min to 4.7 min (both of those: bands at 9 k-points) on 32 vCPUs (Intel Xeon), summing to 11 min.", "r²SCAN+SOC single point with band energies, 10 runs (32 atoms, 18 k-points): from 77 s to 2.4 min (both of those: bands at 76 k-points) on 16 vCPUs (Intel Xeon), summing to 18 min.", "BoltzTraP2, band interpolation and Boltzmann transport, 3 runs (32 atoms, 26 bands): from 23 s (452 irreducible k-points) to 27 s (900 irreducible k-points) on 4 vCPUs (AMD EPYC), summing to 75 s.", "BoltzTraP2, band interpolation and search for valleys (32 atoms, 26 bands, 140 irreducible k-points): 3 s on 4 vCPUs (AMD EPYC).", "Together these used 12 vCPU-hours."]}}